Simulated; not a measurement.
{"formula": "C4H2CdN2O2", "space_group": "C2/c", "property": "orbital make-up of the electronic states", "method": {"name": "r²SCAN+rVV10, with Löwdin's projections of the states", "program": "our DFT code", "known_error": "In our tests on 61 crystals, our DFT code and VASP agreed within 0.05 eV on a centre and 1 point on a share nine times in ten, but another choice of orbitals often changes a share by 10 to 60% of itself, and typically moves a centre by 0.1 eV, or by 0.3 for an early metal's d and 0.7 for a metal's p."}, "notes": ["Our DFT code projects the states on free atoms' orbitals, made orthogonal by Löwdin's method, and our own script averages over energy, so counts and shares are approximate.", "A shell's centre is the mean energy of the middle 80% of its filled states, over all its element's atoms, and its marks are the means around their 10% and 90% points. Its count includes its share of the bonds, so a formally empty shell has one too.", "In our tests against measurement (in arXiv:1505.05245 and arXiv:2007.11150), r²SCAN put the d states of Zn and Cd 1.6 to 3.2 eV too high.", "Energies are from the valence-band top, and states are counted down to −12 eV, or −17 for Cd 4d. A shell may have gaps between its marks, so its centre is a mean and needn't be a level. Weight in a distant band can pull a mark far out, and the centre too.", "The shares of the highest filled and the lowest empty state are means over any states that are degenerate with them. Those within 0.3 eV can differ, since a flatter band nearby can outweigh that state.", "The rest of the states lies in shells that aren't named, such as most elements' outer s, or in no orbital, as between the atoms. Most metals' empty p shells aren't projected on, so their neighbours' counts and shares take in part of that weight.", "The remaining notes are on the crystal's structure and ground state.", "The gap in r²SCAN+rVV10 is typically 20 to 30% too narrow, by our tests."], "caution": "Some of these results are doubtful; see the notes after them.", "structure": {"cell": {"a": 12.171, "b": 10.191, "c": 7.573, "beta": 104.77}, "sites": [["Cd", "8f", 0.1336, 0.099, 0.4303], ["C", "8f", 0.0996, 0.1894, 0.9935], ["C", "8f", 0.1089, 0.3285, 0.9888], ["C", "8f", 0.1407, 0.3851, 0.8476], ["C", "8f", 0.1587, 0.3044, 0.7036], ["O", "8f", 0.0673, 0.1276, 0.1222], ["O", "8f", 0.179, 0.3512, 0.5568], ["N", "8f", 0.1227, 0.1176, 0.8606], ["N", "8f", 0.1504, 0.1737, 0.717], ["H", "8f", 0.0903, 0.3859, 0.0981], ["H", "8f", 0.1495, 0.4905, 0.8404]], "relaxed_in": "r²SCAN+rVV10", "starting_structure": "a measured one from the Crystallography Open Database"}, "values": {"filled_shells": {"Cd 4d": {"electrons_per_atom": 10.0, "centre_eV": -7.31, "lower_mark_eV": -8.2, "upper_mark_eV": -5.6}, "C 2p": {"electrons_per_atom": 2.3, "centre_eV": -5.68, "lower_mark_eV": -9.1, "upper_mark_eV": -1.9}, "O 2p": {"electrons_per_atom": 4.8, "centre_eV": -3.81, "lower_mark_eV": -7.9, "upper_mark_eV": -1.0}, "N 2p": {"electrons_per_atom": 3.5, "centre_eV": -5.02, "lower_mark_eV": -10.7, "upper_mark_eV": -0.9}, "H 1s": {"electrons_per_atom": 0.6, "centre_eV": -6.45, "lower_mark_eV": -9.3, "upper_mark_eV": -4.1}}, "shares_within_0.3_eV_of_the_valence_band_top_percent": {"O 2p": 40, "N 2p": 39, "C 2p": 16, "Cd 4d": 2, "the rest": 2}, "shares_within_0.3_eV_of_the_conduction_band_bottom_percent": {"C 2p": 62, "N 2p": 26, "O 2p": 4, "the rest": 7}, "shares_of_the_highest_filled_state_percent": {"O 2p": 44, "N 2p": 35, "C 2p": 15, "Cd 4d": 3, "the rest": 2}, "shares_of_the_lowest_empty_state_percent": {"C 2p": 65, "N 2p": 23, "O 2p": 4, "the rest": 7}}, "ground_state": {"method": "r²SCAN+rVV10", "program": "our DFT code", "energy_above_hull_meV_per_atom": 250, "magnetic_order": "none"}, "notes_on_the_results": {"notes": ["What a shell has below the lowest energy that is counted, as in the 2s bands of N, O and F, is left out, so its count can be short. That limit may run through a band here, so the marks and centres of N 2p may depend on it."]}, "run_times": {"this_property": ["Our DFT code, r²SCAN+rVV10 single point with density of states (44 atoms, 4×4×4 k-mesh, 8×8×8 k-mesh for the density of states): 1.7 min on 16 vCPUs (AMD EPYC)."]}}